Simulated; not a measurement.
{"formula": "AgCuS", "space_group": "Cmcm", "property": "point defect", "of": {"defect": "F on S's site"}, "method": {"name": "r²SCAN supercell at one k-point, searched from several starting structures in PBEsol, corrected for its size, and set against HSE06's band edges", "program": "VASP 6.6.1, with our DFT code for the band edges and the permittivity, and pydefect 0.10.1 for the correction"}, "notes": ["Charges from +1 to −3 were calculated, in a supercell of 48 atoms whose images lie 10.4 Å apart. There, at one mean-value k-point, away from Γ, VASP relaxed 21 defect structures with PBEsol, and then, with r²SCAN, the best at each charge that the defect held. A relaxation stops, often at its first step in the second functional, once it is predicted to gain under 4 meV more in the first or 8 meV in the second, and that gain is counted. One that runs out of steps may have up to 50 meV left. The size correction (after Kumagai and Oba) uses a static permittivity of 11.0 to 13.0 by axis, from our DFT code's perturbation theory with r²SCAN. That functional gives this crystal a direct gap of only 0.43 eV, so the permittivity is a rough one, from a coarse k-mesh that avoids the points of high symmetry.", "Only the nearest neighbours are listed, so longer bonds may be left out.", "The remaining notes are on the crystal's structure and ground state.", "r²SCAN puts Cu's and Ag's filled d levels too high, so such a compound's gap is typically 0.6 to 1.1 eV too narrow, and can close."], "caution": "Some of these results are doubtful; see the notes after them.", "structure": {"cell": {"a": 3.93, "b": 6.767, "c": 8.273}, "sites": [["Ag", "4a", 0, 0, 0], ["Cu", "4c", 0, 0.4708, 0.25], ["S", "4c", 0, 0.8072, 0.25]], "relaxed_in": "r²SCAN", "starting_structure": "a measured one from the Crystallography Open Database"}, "values": {"stable_charges": null, "transition_levels": null, "formation_energy_with_fermi_level_at_valence_band_top_eV": null, "formation_energy_with_fermi_level_in_mid_gap_eV": null}, "ground_state": {"method": "r²SCAN", "program": "our DFT code", "energy_above_hull_meV_per_atom": 17, "magnetic_order": "none"}, "notes_on_the_results": {"notes": ["The band edges are HSE06's, by our DFT code, 1.0 eV apart. Aligned by the mean electrostatic potential, HSE06's valence-band top lies 0.65 eV below r²SCAN's, and its conduction-band bottom 0.04 eV below r²SCAN's, whose gap is 0.42 eV with the supercell's settings. Unless it is said below, a deep level stays put while those edges move, so its depth changes by that edge's shift.", "The defect's levels aren't settled, since at a charge of 0 the whole cell rearranged. Started from the same rearrangement, the perfect supercell gains nothing that matters in PBEsol, so the rearrangement is the defect's own, and reaches too far for this cell.", "The study goes on without counting those runs of the defect, so none of the numbers below is settled. That leaves no calculated state at a charge of 0, though one there may be stable. It may lie far lower, so any formation energy below may be far too high, and any charge beyond those that were calculated is a guess. As the Fermi level rises through the gap, the defect's charge goes from +1 to −1. (+1/−1) isn't settled: at a charge of 0, a state that holds its hole may be missing. Whatever that state's energy, the charges +1 and −1 cross 0.33 eV above the valence-band top and 0.70 eV below the conduction-band bottom, so the acceptor level is at least that deep. The charge of +1 may not be stable at all, since the state at a charge of 0 may lie lower.", "At a charge of +1, it has 2 Ag at 2.20 Å and 2 Cu at 2.60 Å, where S had 3 Cu at 2.26 Å and 2 Ag at 2.45 Å (of which 1 Cu is now 3.00 Å away). At a charge of −1, it has 2 Cu at 2.11 to 2.14 Å and 1 Ag at 2.37 Å, where S had 3 Cu at 2.26 Å and 2 Ag at 2.45 Å (of which 1 Ag is now 3.53 Å away and 1 Cu is now 3.46 Å away), and lies 1.4 Å off the site, and 2 Ag atoms have moved 1.1 to 1.2 Å towards the defect's site.", "Formation energy, not settled: 1.58 eV with the Fermi level in mid-gap (1.44 eV at the valence-band top and 1.07 eV at the conduction-band bottom), under the conditions of growth that favour the defect most, with chemical potentials, counted from the elements at 0 K, of −2.67 eV for F and −0.42 eV for S, in equilibrium with solid Cu₃S₂ (structure by analogy), solid CuS from our own calculations and solid CuF₂ from the Materials Project. These energies put the crystal 17 meV per atom above its competing phases of other formulas, which is within the functional's error, so it is taken as level with them, which narrows the chemical potentials' range or fixes them.", "At a charge of +1, 0 and −1 at least one starting structure didn't settle, or rearranged the whole cell, and is left out.", "These further numbers aren't settled. With a calculated band mass of 0.48 free-electron masses, a hydrogen-like model would bind the hole at a charge of 0 by roughly 0.045 eV.", "Another form of this crystal is 1 meV per atom lower, so this one may be unstable to a distortion that this supercell can't hold.", "The remaining notes are on the crystal's structure and ground state.", "The crystal's relaxation began in space group Cmc2_1 with 6 atoms in the primitive cell, and ended within 0.03 Å of the higher symmetry of space group Cmcm."], "on_the_method": {"known_error": "Twenty donors' levels were 0.15 eV from measured ones on average, but the seven deeper than 0.1 eV were 0.4 off and the worst 1.4; formation energies were 0.5 eV off for Schottky and Frenkel pairs, nearly all in halides, and a like calculation of neutral oxygen vacancies was 0.8 eV off."}}, "run_times": {"this_property": ["Our DFT code, r²SCAN single point, 2 runs (6 atoms): 13 s (108 k-points) and 27 s (384 k-points) on 4 vCPUs (Intel Xeon).", "Our DFT code, HSE06 single point with band energies (6 atoms, 144 k-points, bands at 4 k-points): 51 s on 16 vCPUs (Intel Xeon).", "Our DFT code, r²SCAN single point with band energies (6 atoms, 180 k-points, bands at 4 k-points): 16 s on 4 vCPUs (Intel Xeon).", "Our DFT code, r²SCAN DFPT permittivity and Born charges with their ground state (6 atoms, 108 k-points): 10 min on 4 vCPUs (Intel Xeon).", "Our DFT code, r²SCAN DFPT Γ-point phonons with their ground state (6 atoms, 108 k-points): 4.6 min on 16 vCPUs (Intel Xeon).", "pydefect, finite-size charge corrections, 22 runs: 2 to 3 s each on 4 vCPUs (AMD EPYC), summing to 52 s.", "Its runs, timed or not, include those on the perfect crystal, and any on an element, but not those behind its hull of competing phases."]}}